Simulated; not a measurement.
{"formula": "Sr2ScRh4Sb3", "space_group": "P-4m2", "property": "Mössbauer parameters", "of": {"nucleus": "121Sb"}, "method": {"name": "r²SCAN", "program": "dft", "known_error": "In our tests its isomer shifts missed 16 measured ones by 0.5 mm/s on average, and its quadrupole couplings missed 83 measured ones of various elements, three of them Sb's, by 10% in the median."}, "notes": ["The parameters are for atoms at rest. Velocities are for the γ ray of 37.13 keV. The coupling is eQVzz, for the ground level's tabulated quadrupole moment Q of −543 mb (Stone, IAEA, INDC(NDS)-0833, 2021). A site's number counts its element's sites in the structure's order.", "The isomer shift is against InSb, from the density at the nucleus by a straight line that is fitted to the measured shifts of 16 sites. In our tests that line put InSb itself at +0.47 mm/s, and not at zero. How well it ranks similar crystals hasn't been tested.", "Spin–orbit coupling is left out, which can move the gradients at and beside Sb. In our tests it moved some heavy elements' by next to nothing, and Bi's in Bi₂Se₃ by over half."], "structure": {"cell": {"a": 4.396, "c": 11.236}, "sites": [["Sr", "2g", 0, 0.5, 0.2561], ["Sc", "1a", 0, 0, 0], ["Rh", "1c", 0.5, 0.5, 0.5], ["Rh", "1d", 0, 0, 0.5], ["Rh", "2g", 0, 0.5, 0.8632], ["Sb", "1b", 0.5, 0.5, 0], ["Sb", "2g", 0, 0.5, 0.6302]], "relaxed_in": "r²SCAN", "starting_structure": "a calculated one from the Alexandria database"}, "values": {"sites": {"Sb1": {"isomer_shift_mm_per_s": 2.56, "quadrupole_coupling_mm_per_s": -1.73, "Vzz_1e21_V_per_m2": 3.95, "asymmetry": 0, "Vzz_axis": "along c"}, "Sb2": {"isomer_shift_mm_per_s": 1.88, "quadrupole_coupling_mm_per_s": 3.1, "Vzz_1e21_V_per_m2": -7.07, "asymmetry": 0.62, "Vzz_axis": "along c (towards a neighbouring Rh)"}}, "mean_isomer_shift_mm_per_s": 2.11}, "ground_state": {"method": "r²SCAN", "program": "dft", "energy_above_hull_meV_per_atom": 48, "magnetic_order": "none"}, "notes_on_the_results": {"notes": ["By Löwdin's projections, Sb1's valence shell holds 1.46 s and 3.66 p electrons, of which the p orbital along the axis of Vzz holds 1.19 electrons, and the two across it 1.23 each on average; Sb2's valence shell holds 1.45 s and 3.42 p electrons, of which the p orbital along the axis of Vzz holds 1.16 electrons, and the two across it 1.13 each on average. These counts move charge from anions to cations, so they compare only between sites with like neighbours, and to about 0.03 electron. In our tests an imbalance of under 0.2 electron followed the gradient poorly. In a few test crystals an s electron was worth about −19 mm/s of shift, and a p electron +1."]}, "run_times": {"this_property": ["r²SCAN single point with electric field gradients (10 atoms, 1,690 k-points): 28 s on 16 vCPUs (AMD EPYC).", "r²SCAN single point with electric field gradients (10 atoms, 800 k-points): 51 s on 4 vCPUs (AMD EPYC).", "r²SCAN single point (10 atoms, 384 k-points): 42 s on 4 vCPUs (AMD EPYC).", "Together these used 14 vCPU-minutes."]}}